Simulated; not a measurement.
{"subject": "Diffusion of one Cu adatom on one layer of pseudomorphic Pd on Cu(111)", "series": ["Adatoms on one layer of pseudomorphic Pd on Cu(111), in which the adatom changes", "Cu adatoms on Cu(111), with a pseudomorphic cap beneath them, in which the cap changes"], "substrate": "The cell has Cu₄₈Pd₁₆ and one adatom, in 10.07 × 10.07 Å at 60°, and is 21.7 Å high. It was cut from the fcc crystal (a = 3.561 Å in r²SCAN+rVV10), with close-packed rows along x, and its lowest 32 atoms are held. The added element's arrangement is a chosen model, begun on the sites that continue the metal's own stacking, and wasn't compared with others, such as mixed, clustered or misfitted ones. The clean slab was relaxed in each semilocal method, also from one random shake, which found nothing lower by over 0.02 eV. No other reconstruction was tried, whatever the real face does.", "method": {"r²SCAN+rVV10": "Plane-wave PAW in the DFT code, with a cutoff of 450 eV (the middle of a smooth one), 3 × 3 k-points centred on Γ, Gaussian smearing of 0.15 eV extrapolated to zero, and a dipole correction. Sites and saddles were run without spin, unless a test of each found a lower magnetic state. Each site and saddle is converged to 0.03 eV/Å on DFT's own forces, and each saddle's DFT curvature along its path is negative or nearly zero, unless a doubt says otherwise. Forces had an SCF tolerance of 1e-6 eV an atom, which is looser than the default. Each energy had the default, and the program's search for lower electronic states.", "PBEsol": "Converged in the same way at its own lattice constant (+0.1%), with a cutoff of 420 eV. r²SCAN+rVV10's points didn't give its barriers, so it had a search of its own, from those paths.", "RPBE": "Converged in the same way at its own lattice constant (+3.2%), with a cutoff of 420 eV. r²SCAN+rVV10's points didn't give its barriers, so it had a search of its own, from those paths.", "search": "The learned potential PET-MAD-S v1.6.0, corrected to this case's 69 r²SCAN+rVV10 points, proposed the structures. From 6 unlike places it found 9 sites and traced 18 paths between sites, and 6 exchanges with one surface atom, of which DFT followed the lowest if it came within about 0.6 eV of the hops. Every energy here is DFT's, but which sites a saddle joins, and the stability of each point in other directions, rest on that corrected potential.", "left_out": "The energies have no zero-point or thermal part, and no spin–orbit coupling. The cell is neutral, and the surface has no defects but those named."}, "known_errors": ["No measurement on a strained, capped, alloyed or partly covered metal was compared. Against 87 measured barriers on flat faces, mostly of metals, r²SCAN+rVV10's median error is 26% (0.08 eV), more often too high than too low, which misses our mark of 20%. Between cases that share an adatom or a substrate and differ by over 0.1 eV, it has the right order in 169 of 186 pairs, with a mean error of 47% of the mean difference. The measurements have errors too, and those of different laboratories sometimes differ severalfold. On the 67 that all three have, the median errors are 25% in r²SCAN+rVV10, 26% in PBEsol and 19% in RPBE.", "Against 26 measured adsorption energies of metal atoms, nearly all on metals, r²SCAN+rVV10's median error is 26% (0.53 eV; always guessing the measured median gives 15%), and it binds too strongly in 21. That misses our mark of 10%.", "A harder search from other starts, begun on another potential, was made for 24 random cases of this sort. It changed none of 31 barriers by over 0.03 eV, and 2 more had a value in only one of the searches. Rearranged structures are only met by chance, and it met one over 0.1 eV below the usual search's lowest in 1 of those cases. In one its lowest site was 1.6 eV (20%) higher.", "In 15 random cases on flat metals, two more layers with a finer k-mesh and more vacuum changed barriers by a mean of 0.01 eV (2% of their mean size) and at most 0.03 eV, and adsorption energies by a mean of 0.04 eV (1% or less of their mean size) and at most 0.14 eV. In 1 case the larger cell gave no barrier. In one more the two cells' lowest sites were unlike structures, 2.8 eV apart.", "In 11 random cases on flat metals, a wider cell changed barriers by a mean of 0.01 eV (3% of their mean size) and at most 0.07 eV, and adsorption energies by a mean of 0.04 eV (1% of their mean size) and at most 0.11 eV. In one more the two cells' lowest sites were unlike structures, 1.1 eV apart."], "meanings": "An adsorption energy is from the clean slab and the free atom, and is negative where the atom binds. A barrier for hopping is the highest saddle on the lowest route that was found from the adatom's lowest site to a copy of it, less that site's energy. A structure counts as rearranged, and not as a site, if an atom of the slab has left its place, or if the adatom lies over 2 Å below where it would touch the slab from above (by covalent radii). In an exchange the adatom takes a surface atom's place, and that atom becomes the adatom. Its barrier also counts from the lowest site.", "doubts": ["Some of these results are doubtful; see the notes after them."], "energies_eV": {"barrier for hopping, in the easiest direction": {"r²SCAN+rVV10": 0.24, "PBEsol": 0.075, "RPBE": 0.047}, "barrier for exchange with a surface atom": {"r²SCAN+rVV10": 0.904}, "adsorption energy": {"r²SCAN+rVV10": -3.236, "PBEsol": -2.986, "RPBE": -2.125}, "adsorption energy in the rearranged structure": {"r²SCAN+rVV10": -3.482}}, "agreement_between_methods": ["The barrier for hopping spans 0.193 eV among these 3 methods, or 160% of their mean size.", "The adsorption energy spans 1.111 eV among these 3 methods, or 40% of their mean size.", "They agree on the sign of each energy that more than one of them gives."], "rates_per_second": {"about": "At 25, 100, 250 and 400 °C, for crossing one copy of that saddle from the site that its barrier counts from, by transition-state theory with no tunnelling or recrossing. The prefactors haven't been checked against measurements, and an error of 0.1 eV in a barrier changes a rate 49-fold at 25 °C and 5.6-fold at 400 °C.", "hopping, in the easiest direction": {"prefactor": "6.2e12, 7.8e12, 1.1e13, 1.4e13 (assumed to be kT/h, so these rates may be tenfold off or more)", "note": "The barrier is under 3 kT from 25 °C in PBEsol and RPBE. The motion is then no longer by separate hops, and the rate is only a scale.", "r²SCAN+rVV10": "5.5e8, 4.5e9, 5.3e10, 2.2e11", "PBEsol": "3.4e11, 7.5e11, 2.1e12, 3.8e12", "RPBE": "1.0e12, 1.8e12, 3.8e12, 6.2e12", "fastest_over_slowest": "1.8e3, 4.0e2, 72, 28"}, "exchange with a surface atom": {"prefactor": "6.2e12, 7.8e12, 1.1e13, 1.4e13 (assumed to be kT/h, so these rates may be tenfold off or more)", "r²SCAN+rVV10": "3.3e-3, 4.8e0, 2.1e4, 2.4e6"}}, "routes_in_r²SCAN+rVV10": {"barrier for hopping, in the easiest direction": "Routes of this height span the whole plane. On the corrected potential one of them has 10 moves, of 0.5, 0.7, 0.2, 0.2, 0.3, 0.1, 0.2, 0.2, 0.7 and 0.5 Å, and advances by (1.2, -2.2) Å. A move of under 0.3 Å is the surface's own rearrangement, such as a dimer's flip. At its highest saddle it is mostly the surface's atoms that move.", "barrier for exchange with a surface atom": "On the corrected potential the Pd atom that is pushed out ends 1.0 Å from where the adatom was."}, "sites_and_saddles_in_r²SCAN+rVV10": {"lowest site": {"nearest_neighbours_A": "2 Pd at 2.51, 2 Pd at 2.53", "height_over_the_clean_slab's_outermost_atom_A": 2.17, "most_displaced_atom_of_the_slab": "Pd, by 0.92 Å, with its neighbours 1 Cu at 2.51, 2 Pd at 2.65, 2 Pd at 2.66, 2 Pd at 2.67 Å", "adatom's_Bader_charge_e": 0.21, "adatom's_Hirshfeld_moment_muB": 0.0, "change_in_the_work_function_eV": -0.33, "atoms_around_the_adatom_A": "Cu 0.00 0.00 0.00; Pd -1.87 -1.08 -1.27; Pd 1.88 1.09 -1.25; Pd -0.60 1.07 -2.21; Pd 0.63 -1.06 -2.21; Pd -3.12 1.06 -2.19; Pd -0.64 -3.23 -2.19; Pd 0.66 3.24 -2.18; Pd 3.14 -1.05 -2.18"}, "saddle of the hop": {"energy_over_the_lowest_site_eV": 0.24, "nearest_neighbours_A": "1 Pd at 2.40, 1 Pd at 2.51, 1 Pd at 2.67, 1 Pd at 2.84", "height_over_the_clean_slab's_outermost_atom_A": 2.12, "most_displaced_atom_of_the_slab": "Pd, by 1.14 Å, with its neighbours 1 Cu at 2.51, 1 Pd at 2.61, 1 Pd at 2.62, 1 Pd at 2.64, 2 Pd at 2.65, 1 Pd at 2.72 Å", "adatom's_Bader_charge_e": 0.21, "adatom's_Hirshfeld_moment_muB": 0.0, "change_in_the_work_function_eV": -0.29, "adatom's_rough_share_of_the_motion_along_the_path": 0.04, "atoms_around_the_adatom_A": "Cu 0.00 0.00 0.00; Pd 0.33 -0.24 -2.36; Pd 1.37 1.85 -0.98; Pd -1.15 1.75 -1.65; Pd 2.60 -0.49 -1.01; Pd -2.36 -0.41 -2.07; Pd -1.11 -2.56 -2.11; Pd 1.39 -2.54 -2.16"}, "saddle of the exchange": {"energy_over_the_lowest_site_eV": 0.904, "nearest_neighbours_A": "1 Pd at 2.40, 1 Pd at 2.43, 1 Pd at 2.51", "height_over_the_clean_slab's_outermost_atom_A": 1.98, "most_displaced_atom_of_the_slab": "Pd, by 2.04 Å, with its neighbours 1 Cu at 2.40, 1 Pd at 2.63, 1 Pd at 2.64, 1 Pd at 2.71, 1 Pd at 2.74 Å", "adatom's_Bader_charge_e": 0.23, "adatom's_Hirshfeld_moment_muB": 0.0, "change_in_the_work_function_eV": -0.32, "adatom's_rough_share_of_the_motion_along_the_path": 0.38, "atoms_around_the_adatom_A": "Cu 0.00 0.00 0.00; Pd 1.94 -1.41 -0.09; Pd 0.24 1.11 -2.15; Pd -1.02 -1.08 -2.02; Pd 2.49 1.15 -0.90; Pd 0.05 -3.15 -0.95; Pd -2.40 1.15 -2.00; Pd 1.31 3.37 -1.94; Pd -1.23 3.38 -2.01"}, "end of the exchange": {"place": "in the place of the atom that it pushed out", "nearest_neighbours_A": "1 Cu at 2.33, 1 Cu at 2.35, 1 Pd at 2.36, 1 Cu at 2.36, 1 Pd at 2.40, 1 Pd at 2.50, 1 Pd at 2.51, 1 Pd at 2.58, 1 Pd at 2.73, 1 Pd at 2.75", "height_over_the_clean_slab's_outermost_atom_A": -0.42, "most_displaced_atom_of_the_slab": "Pd, by 1.94 Å, with its neighbours 1 Cu at 2.36, 1 Pd at 2.78, 1 Pd at 2.79, 1 Pd at 2.82 Å", "adatom's_Bader_charge_e": 0.16, "adatom's_Hirshfeld_moment_muB": 0.0, "change_in_the_work_function_eV": -0.23, "atoms_around_the_adatom_A": "Cu 0.00 0.00 0.00; Cu 1.27 -0.70 -1.83; Cu -1.32 -0.71 -1.81; Pd -0.16 0.29 2.33; Cu -0.03 1.53 -1.80; Pd 1.19 -2.04 0.41; Pd -2.47 0.00 0.42; Pd 1.23 2.14 0.44; Pd -1.26 2.18 0.55; Pd -1.24 -2.07 1.29; Pd 2.41 0.04 1.32; Cu -0.05 -2.84 -1.75; Cu 2.48 1.47 -1.74; Cu -2.53 1.50 -1.75; Cu -0.03 -1.41 -3.81; Cu 1.23 0.77 -3.81; Cu -1.29 0.77 -3.81; Cu 2.48 -2.86 -1.76; Cu 3.74 -0.67 -1.74; Cu -2.54 -2.86 -1.73"}, "other site 1": {"energy_over_the_lowest_site_eV": 0.202, "nearest_neighbours_A": "1 Pd at 2.41, 2 Pd at 2.54", "height_over_the_clean_slab's_outermost_atom_A": 2.18, "most_displaced_atom_of_the_slab": "Pd, by 1.11 Å, with its neighbours 1 Cu at 2.54, 1 Pd at 2.63, 1 Pd at 2.64, 1 Pd at 2.66, 2 Pd at 2.67, 1 Pd at 2.68 Å", "adatom's_Bader_charge_e": 0.21, "adatom's_Hirshfeld_moment_muB": 0.0, "change_in_the_work_function_eV": -0.32, "atoms_around_the_adatom_A": "Cu 0.00 0.00 0.00; Pd -0.01 -0.03 -2.41; Pd 1.33 1.87 -1.07; Pd -1.34 1.87 -1.07; Pd 2.48 -0.28 -2.05; Pd -2.50 -0.28 -2.06; Pd 1.24 -2.44 -2.19; Pd -1.25 -2.44 -2.19"}, "other site 2": {"energy_over_the_lowest_site_eV": 0.286, "place": "an fcc hollow (above no atom of the second layer)", "nearest_neighbours_A": "3 Pd at 2.48", "height_over_the_clean_slab's_outermost_atom_A": 2.02, "most_displaced_atom_of_the_slab": "Pd, by 0.04 Å", "adatom's_Bader_charge_e": 0.25, "adatom's_Hirshfeld_moment_muB": 0.0, "change_in_the_work_function_eV": -0.5, "atoms_around_the_adatom_A": "Cu 0.00 0.00 0.00; Pd 1.27 -0.73 -2.00; Pd 0.00 1.47 -2.00; Pd -1.27 -0.73 -2.00; Pd 2.52 1.45 -1.98; Pd 0.00 -2.91 -1.98; Pd -2.52 1.45 -1.98"}, "rearranged structure": {"energy_over_the_lowest_site_eV": -0.246, "nearest_neighbours_A": "1 Pd at 2.43, 2 Pd at 2.62, 2 Pd at 2.68, 2 Pd at 2.86", "height_over_the_clean_slab's_outermost_atom_A": 1.35, "most_displaced_atom_of_the_slab": "Pd, by 1.56 Å, with its neighbours 1 Pd at 2.56, 1 Pd at 2.73, 1 Pd at 2.75, 1 Pd at 2.76, 1 Pd at 2.80, 1 Cu at 2.86, 1 Pd at 2.88 Å", "adatom's_Bader_charge_e": 0.22, "adatom's_Hirshfeld_moment_muB": 0.0, "change_in_the_work_function_eV": -0.29, "atoms_around_the_adatom_A": "Cu 0.00 0.00 0.00; Pd 1.44 0.83 -1.77; Pd -1.05 -2.04 -1.26; Pd -2.29 0.11 -1.26; Pd 1.44 -1.80 -1.36; Pd -0.84 2.15 -1.36; Pd 2.85 -0.02 0.20; Pd 1.41 2.48 0.20; Cu -1.05 -0.61 -3.44; Cu 1.44 -0.68 -3.65; Cu 0.13 1.58 -3.65"}}, "in_the_other_searches": {"PBEsol": {"lowest site": {"nearest_neighbours_A": "2 Pd at 2.49, 1 Pd at 2.55, 1 Pd at 2.56", "size_of_the_adatom's_moment_muB": 0.0}, "saddle of the easiest hop": {"place": "0.3 Å from a bridge", "nearest_neighbours_A": "2 Pd at 2.44, 1 Pd at 2.58", "size_of_the_adatom's_moment_muB": 0.0}}, "RPBE": {"lowest site": {"place": "an hcp hollow (above an atom of the second layer)", "nearest_neighbours_A": "3 Pd at 2.55", "size_of_the_adatom's_moment_muB": 0.0}, "saddle of the easiest hop": {"place": "a bridge", "nearest_neighbours_A": "1 Pd at 2.53, 1 Pd at 2.54, 2 Pd at 2.71", "size_of_the_adatom's_moment_muB": 0.0}}}, "clean_surface": {"work_function_eV": {"r²SCAN+rVV10": 5.15, "PBEsol": 5.27, "RPBE": 4.93}, "top_layer's_d_band_centre_from_the_Fermi_level_eV": {"r²SCAN+rVV10": {"Pd": -2.6}}}, "free_atom": {"moment_muB": {"r²SCAN+rVV10": 1.0, "PBEsol": 1.0, "RPBE": 1.0}}, "notes_on_the_results": {"doubts": ["The search met a structure in which the atom has gone beneath the surface, or displaced or reacted with its atoms, and which is 0.25 eV lower in r²SCAN+rVV10. So any barriers are those of a metastable adatom, and the barrier to that structure, which wasn't calculated, may be lower.", "The separate search in PBEsol and RPBE gave a lower barrier for hopping in the easiest direction. Its saddle isn't quite r²SCAN+rVV10's, so the difference may be a missed path's, and not the functional's.", "At the lowest site one of the slab's atoms has moved by 0.9 Å, so the adatom is partly embedded or the surface has buckled under it."]}, "run_times": ["r²SCAN+rVV10 relaxation of a bulk metal in the DFT code (1 atoms): 8 s on 8 vCPUs (AMD EPYC).", "r²SCAN+rVV10 relaxation of a clean slab (64 atoms): 299 s on 16 vCPUs (AMD EPYC).", "search for sites and paths on the learned potential PET-MAD-S v1.6.0 (65 atoms): 703 s on 8 vCPUs (AMD EPYC).", "r²SCAN+rVV10 single points that steer the search in the DFT code, 11 runs (65 atoms): 29 to 159 s each on 16 vCPUs (AMD EPYC).", "search for sites and paths on the learned potential PET-MAD-S v1.6.0, corrected to the DFT points so far, 15 runs (65 atoms): 134 to 2,916 s each on 8 vCPUs (AMD EPYC, Intel Xeon).", "r²SCAN+rVV10 points that settle a minimum, and its search for lower states, in the DFT code, 6 runs (65 atoms): 325 to 507 s each on 16 vCPUs (AMD EPYC).", "r²SCAN+rVV10 points that settle a saddle, and its search for lower states, in the DFT code, 7 runs (65 atoms): 354 to 617 s each on 16 vCPUs (AMD EPYC).", "r²SCAN+rVV10 single point of a clean slab, with the search for lower states, in the DFT code (64 atoms): 298 s on 16 vCPUs (AMD EPYC).", "r²SCAN+rVV10 states of a free atom in the DFT code (1 atoms): 31 s on 8 vCPUs (AMD EPYC).", "PBEsol relaxation of a bulk metal in the DFT code (1 atoms): 7 s on 8 vCPUs (AMD EPYC).", "PBEsol relaxation of a clean slab, 2 runs (64 atoms): 16 to 170 s each on 16 vCPUs (AMD EPYC).", "PBEsol single point of a clean slab, with the search for lower states, in the DFT code (64 atoms): 227 s on 16 vCPUs (AMD EPYC).", "PBEsol states of a free atom in the DFT code (1 atoms): 11 s on 8 vCPUs (AMD EPYC).", "PBEsol points that settle a minimum, and its search for lower states, in the DFT code, 4 runs (65 atoms): 248 to 374 s each on 16 vCPUs (AMD EPYC).", "PBEsol points that settle a saddle, and its search for lower states, in the DFT code, 6 runs (65 atoms): 174 to 296 s each on 16 vCPUs (AMD EPYC).", "search for sites and paths on the learned potential PET-OMAD-S v1.0.0, corrected to the DFT points so far, 10 runs (65 atoms): 96 to 773 s each on 8 vCPUs (AMD EPYC, Intel Xeon).", "PBEsol single points that steer the search in the DFT code (65 atoms): 55 s on 16 vCPUs (AMD EPYC).", "RPBE relaxation of a bulk metal in the DFT code (1 atoms): 6 s on 8 vCPUs (AMD EPYC).", "RPBE relaxation of a clean slab, 2 runs (64 atoms): 19 to 164 s each on 16 vCPUs (AMD EPYC).", "RPBE single point of a clean slab, with the search for lower states, in the DFT code (64 atoms): 226 s on 16 vCPUs (AMD EPYC).", "RPBE states of a free atom in the DFT code (1 atoms): 11 s on 8 vCPUs (AMD EPYC).", "RPBE points that settle a minimum, and its search for lower states, in the DFT code, 3 runs (65 atoms): 196 to 347 s each on 16 vCPUs (AMD EPYC).", "RPBE points that settle a saddle, and its search for lower states, in the DFT code, 4 runs (65 atoms): 93 to 257 s each on 16 vCPUs (AMD EPYC).", "RPBE single points that steer the search in the DFT code (65 atoms): 135 s on 16 vCPUs (AMD EPYC).", "search for sites and paths on the learned potential PET-MAD-S v1.6.0, corrected to the DFT points so far, 5 runs (65 atoms): 411 to 2,222 s each on 16 vCPUs (AMD EPYC, Intel Xeon).", "r²SCAN+rVV10 single points that steer the search in the DFT code (65 atoms): 12 s on one H100.", "r²SCAN+rVV10 points that settle a minimum, and its search for lower states, in the DFT code, 2 runs (65 atoms): 35 to 41 s each on one H100.", "PBEsol points that settle a saddle, and its search for lower states, in the DFT code, 4 runs (65 atoms): 29 to 40 s each on one H100.", "search for sites and paths on the learned potential PET-OMAD-S v1.0.0, corrected to the DFT points so far (65 atoms): 302 s on 16 vCPUs (AMD EPYC).", "PBEsol single points that steer the search in the DFT code (65 atoms): 16 s on one H100.", "RPBE points that settle a saddle, and its search for lower states, in the DFT code, 2 runs (65 atoms): 33 to 35 s each on one H100.", "RPBE single points that steer the search in the DFT code (65 atoms): 14 s on one H100."]}